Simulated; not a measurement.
{"material": "amorphous SiO₂/largely crystalline HfO₂ with an oxide layer of 50% Po and 50% Ti", "family": "dipole layers between amorphous silica and largely crystalline hafnia", "design": {"dopant": "Po", "codopant": "Ti", "share": 50}, "added_cations_1e14_per_cm2": {"Po": 3.63, "Ti": 3.63}, "method": "Learned potentials made this structure. NEP89 quenched the two films, and PET-MAD relaxed them, and then, with every mass set to 25 u, melted the middle of the stack at 5000 K, held it at 3200 K for 4.5 ps, cooled it to 1400 K in 9 ps and then to 100 K, and relaxed it. r²SCAN at 500 eV (PAW, Γ point, dipole correction) then relaxed it for up to 12 steps, towards 0.12 eV/Å. Atoms tagged 0 stayed where the potentials put them, and those tagged 2 moved as one body. The undoped stacks' and crystalline oxides' values were calculated beforehand in the DFT code, with the same PAW files. A threshold shift is the vacuum step of a blank, which is the same stack with a layer of HfO₂, less this stack's.", "check_against_measurements": "This method missed its check: for six elements, differences between mean shifts were 0.32 V off, where 0.25 was allowed and predicting no change gives 0.44. That supports a large change's direction, and not its size. The other quantities are unchecked. No measured shift was compared for Po. Measured with Ti alone, in other stacks: about +0.25 V for 1 nm of its oxide (Maeng et al., Applied Physics Letters 96, 082905, 2010).", "limits": "There is no silicon channel, gate metal or fixed charge, and the layer was put at the interface by hand. The potentials have no explicit long-range electrostatics. PET-MAD's energies favour large dipoles more than r²SCAN's do, so it probably exaggerates differences between layers. The slab's free faces can set its gap. The melt's height is fixed by an assumed volume for each oxide, which the added thickness mostly repeats.", "note": "This is one small glass. Its step scatters from glass to glass by 0.6 to 1.2 V, depending on the layer, so only the mean of many is a prediction. A state's shares are as the DFT code divides it among the atoms, and another division would give other shares.", "zero_of_the_shifts": "The blank only adds HfO₂ to HfO₂, which should shift nothing, yet its vacuum step lies 0.26 ± 0.05 V from that of the stack with no layer, for an unknown cause. So the zero of these shifts is unsure by about that much, and those from the blank were mostly more negative than the measured ones.", "threshold_shift_of_all_cells_V": {"mean": -0.823, "standard_error": 0.069, "cells": 125, "mean_from_the_stack_with_no_layer": -0.55}, "r2SCAN": {"vacuum_step_hafnia_less_silica_eV": -0.58, "slab_gap_eV": 3.037, "highest_filled_state_shares": {"O": 0.95, "Si": 0.0, "Hf": 0.05, "Po": 0.0, "Ti": 0.0}, "lowest_empty_state_shares": {"O": 0.41, "Si": 0.0, "Hf": 0.05, "Po": 0.38, "Ti": 0.15}, "threshold_shift_V": -0.194, "largest_force_left_eV_per_angstrom": 0.087, "dopants": {"Po": {"effective_coordination_number": 3.79, "oxygen_bond_angstrom": 2.105, "share_of_its_oxygens_on_Si": 0.19, "share_of_its_oxygens_on_Hf": 0.56}, "Ti": {"effective_coordination_number": 4.89, "oxygen_bond_angstrom": 1.913, "share_of_its_oxygens_on_Si": 0.05, "share_of_its_oxygens_on_Hf": 0.65}}, "Si_O_Si_bridges": 44, "oxygens_on_one_Si": 8, "O_O_bonds": 0}, "structure_from_the_learned_potentials": {"cell_angstrom": [10.5, 10.5, 29.0], "elements": "O O O O O O Si O O O O Si O Si O O O O O O Si Si O O O Si O O Si Si O O Si O O O Si Si O O O Si O Si O Si O O O O O Si Si Si O O Si Si O Si O Si O Si O O O Si O O O Si O O O Hf O O O Hf Hf Hf O O O Hf Hf O O O O O O O O O O O Hf O O Hf O Hf O Hf O O Hf Hf O O Hf O O Hf Hf Hf O O O O O Hf Hf Hf O O O O O O Hf O O O Hf Hf O O Hf Hf O O Po O O O Ti Ti O O O Po O O O Po O Po O Ti O O O O O Ti", "tags": "100011010110110101000100011010111101001101001011100110001101101100100010121122221211212212122221111112212112212121122112222121111212211211122212111111111111111111111111", "positions_angstrom": [[2.26, 4.787, 11.594], [0.661, 9.747, 8.019], [6.392, 0.08, 5.754], [7.056, 6.276, 7.644], [0.48, 9.125, 20.059], [6.577, 4.414, 9.524], [3.548, 4.322, 8.266], [1.014, 0.086, 12.487], [1.014, 5.761, 5.396], [1.701, 9.131, 10.439], [5.707, 7.888, 12.449], [2.032, 4.522, 5.695], [9.671, 3.493, 15.785], [6.456, 9.418, 9.78], [0.21, 8.219, 5.901], [8.638, 2.021, 9.264], [8.786, 9.761, 6.744], [3.523, 5.466, 9.366], [6.623, 9.384, 8.168], [3.448, 2.837, 8.913], [7.683, 5.137, 8.574], [4.391, 8.406, 11.64], [4.848, 4.446, 7.296], [6.923, 8.059, 5.818], [3.56, 4.6, 5.043], [10.444, 5.778, 9.29], [5.143, 3.921, 11.919], [0.083, 6.417, 7.807], [1.56, 10.238, 9.28], [8.781, 2.547, 7.768], [7.267, 8.14, 10.378], [3.932, 4.009, 20.053], [1.714, 9.166, 12.085], [3.309, 9.26, 12.502], [0.452, 0.403, 5.64], [0.704, 2.675, 12.034], [10.4, 6.648, 6.197], [6.131, 1.59, 6.321], [0.275, 4.269, 9.918], [7.325, 0.824, 16.789], [1.228, 3.154, 5.246], [0.734, 4.204, 11.506], [7.602, 1.926, 6.88], [0.953, 1.858, 6.207], [1.144, 6.584, 10.072], [5.069, 4.354, 5.69], [8.831, 5.854, 9.541], [4.931, 9.208, 10.326], [10.33, 5.086, 12.506], [2.431, 1.623, 6.816], [10.278, 2.245, 7.261], [0.327, 1.182, 11.528], [8.004, 1.566, 10.661], [3.51, 1.493, 8.008], [5.62, 2.829, 5.369], [5.017, 1.381, 7.475], [7.11, 7.334, 11.794], [6.512, 4.264, 11.162], [8.871, 6.285, 5.711], [7.156, 5.814, 15.336], [0.821, 1.007, 9.993], [7.275, 6.494, 6.052], [7.05, 5.709, 11.686], [2.601, 6.015, 10.57], [2.263, 4.556, 7.307], [8.531, 4.134, 7.636], [6.959, 0.363, 10.384], [10.399, 9.663, 6.573], [6.222, 5.468, 5.297], [3.064, 0.186, 8.818], [3.542, 7.08, 11.274], [7.186, 9.444, 6.633], [0.563, 3.968, 20.182], [4.028, 10.208, 23.945], [2.052, 6.758, 18.271], [9.25, 7.982, 19.838], [9.264, 2.561, 21.943], [7.524, 7.768, 23.899], [7.53, 10.21, 23.948], [5.775, 3.809, 23.527], [5.462, 2.802, 19.777], [7.527, 1.15, 22.422], [7.932, 1.349, 20.241], [4.417, 2.589, 17.884], [4.026, 2.515, 23.894], [0.584, 0.061, 18.636], [4.03, 6.395, 22.421], [9.277, 0.031, 22.134], [1.979, 4.072, 18.011], [4.025, 4.958, 23.953], [4.42, 2.401, 15.115], [2.27, 2.555, 21.942], [0.53, 4.954, 23.957], [9.272, 7.809, 21.942], [5.779, 0.032, 22.13], [7.288, 5.043, 16.745], [10.112, 7.832, 15.21], [7.011, 7.415, 15.523], [2.28, 2.876, 19.833], [7.637, 6.558, 20.276], [0.492, 6.635, 20.315], [5.78, 9.06, 23.52], [5.773, 2.558, 21.939], [9.899, 6.829, 13.473], [7.525, 4.959, 23.957], [9.348, 2.763, 19.785], [6.215, 10.083, 14.703], [0.52, 2.512, 23.898], [9.274, 3.809, 23.532], [5.849, 7.905, 19.799], [5.779, 5.279, 22.137], [4.218, 9.191, 19.755], [7.527, 6.398, 22.427], [3.996, 6.77, 20.225], [4.14, 7.404, 16.523], [2.281, 9.057, 23.52], [0.531, 6.392, 22.425], [7.517, 0.101, 18.69], [0.389, 10.423, 16.458], [2.286, 7.804, 21.935], [7.52, 2.516, 23.9], [4.034, 7.765, 23.893], [9.278, 5.282, 22.145], [2.384, 8.101, 19.825], [4.027, 1.146, 22.42], [0.458, 5.392, 18.725], [9.253, 9.409, 18.124], [8.435, 5.446, 14.375], [0.507, 1.394, 20.274], [0.536, 7.763, 23.892], [9.284, 6.656, 18.296], [2.279, 5.277, 22.135], [9.278, 9.061, 23.525], [5.809, 5.318, 14.528], [7.554, 9.114, 20.137], [0.528, 10.204, 23.95], [5.573, 8.708, 16.154], [3.888, 0.323, 18.478], [3.753, 1.417, 20.322], [2.275, 0.029, 22.131], [0.526, 1.144, 22.424], [2.276, 3.808, 23.527], [3.407, 4.65, 15.926], [5.78, 7.807, 21.935], [4.328, 4.108, 13.965], [2.276, 9.505, 18.326], [5.771, 0.888, 19.09], [9.318, 4.249, 18.406], [7.717, 5.388, 18.51], [10.487, 1.899, 16.229], [6.326, 8.95, 17.959], [7.469, 2.922, 11.421], [5.967, 6.365, 18.464], [9.181, 9.504, 15.86], [8.405, 7.729, 12.656], [9.205, 1.032, 11.614], [1.658, 2.303, 15.705], [3.918, 5.835, 17.8], [0.917, 7.924, 12.708], [8.752, 3.09, 14.03], [9.74, 1.642, 18.061], [6.0, 1.112, 15.557], [9.513, 1.163, 14.765], [6.917, 2.557, 14.585], [4.62, 0.07, 16.597], [2.138, 1.51, 18.209], [7.174, 3.847, 19.496], [3.008, 2.966, 16.721]]}, "structure_after_r2SCAN": {"cell_angstrom": [10.5, 10.5, 29.0], "elements": "O O O O O O Si O O O O Si O Si O O O O O O Si Si O O O Si O O Si Si O O Si O O O Si Si O O O Si O Si O Si O O O O O Si Si Si O O Si Si O Si O Si O Si O O O Si O O O Si O O O Hf O O O Hf Hf Hf O O O Hf Hf O O O O O O O O O O O Hf O O Hf O Hf O Hf O O Hf Hf O O Hf O O Hf Hf Hf O O O O O Hf Hf Hf O O O O O O Hf O O O Hf Hf O O Hf Hf O O Po O O O Ti Ti O O O Po O O O Po O Po O Ti O O O O O Ti", "tags": "100011010110110101000100011010111101001101001011100110001101101100100010121122221211212212122221111112212112212121122112222121111212211211122212111111111111111111111111", "positions_angstrom": [[2.281, 4.77, 11.576], [0.661, 9.747, 8.019], [6.392, 0.08, 5.754], [7.056, 6.276, 7.644], [0.573, 9.318, 19.96], [6.572, 4.439, 9.528], [3.548, 4.322, 8.266], [1.03, 0.084, 12.472], [1.014, 5.761, 5.396], [1.718, 9.126, 10.42], [5.75, 7.885, 12.433], [2.032, 4.522, 5.695], [9.658, 3.629, 15.733], [6.474, 9.417, 9.778], [0.21, 8.219, 5.901], [8.639, 2.02, 9.262], [8.786, 9.761, 6.744], [3.536, 5.474, 9.357], [6.623, 9.384, 8.168], [3.448, 2.837, 8.913], [7.683, 5.137, 8.574], [4.425, 8.39, 11.63], [4.848, 4.446, 7.296], [6.923, 8.059, 5.818], [3.56, 4.6, 5.043], [10.448, 5.782, 9.291], [5.184, 4.002, 11.94], [0.083, 6.417, 7.807], [1.562, 10.241, 9.276], [8.781, 2.547, 7.768], [7.307, 8.15, 10.362], [4.062, 4.205, 19.98], [1.753, 9.175, 12.064], [3.349, 9.268, 12.473], [0.452, 0.403, 5.64], [0.685, 2.683, 12.028], [10.4, 6.648, 6.197], [6.131, 1.59, 6.321], [0.269, 4.276, 9.923], [7.439, 0.821, 16.596], [1.228, 3.154, 5.246], [0.743, 4.216, 11.509], [7.602, 1.926, 6.88], [0.953, 1.858, 6.207], [1.162, 6.578, 10.064], [5.069, 4.354, 5.69], [8.835, 5.858, 9.532], [4.949, 9.176, 10.303], [10.371, 5.115, 12.522], [2.431, 1.623, 6.816], [10.278, 2.245, 7.261], [0.326, 1.183, 11.526], [8.004, 1.567, 10.66], [3.51, 1.493, 8.008], [5.62, 2.829, 5.369], [5.017, 1.381, 7.475], [7.169, 7.355, 11.785], [6.544, 4.294, 11.166], [8.871, 6.285, 5.711], [7.232, 5.998, 15.333], [0.82, 1.004, 9.991], [7.275, 6.494, 6.052], [7.145, 5.724, 11.688], [2.618, 6.013, 10.569], [2.263, 4.556, 7.307], [8.531, 4.134, 7.636], [6.957, 0.364, 10.387], [10.399, 9.663, 6.573], [6.222, 5.468, 5.297], [3.064, 0.186, 8.818], [3.569, 7.059, 11.292], [7.186, 9.444, 6.633], [0.693, 4.149, 20.125], [4.15, 10.375, 23.867], [2.173, 6.918, 18.221], [9.365, 8.158, 19.764], [9.387, 2.729, 21.866], [7.647, 7.935, 23.822], [7.653, 10.378, 23.87], [5.898, 3.976, 23.45], [5.597, 2.986, 19.732], [7.649, 1.318, 22.345], [8.028, 1.533, 20.152], [4.492, 2.84, 17.829], [4.148, 2.682, 23.817], [0.702, 0.232, 18.534], [4.153, 6.563, 22.344], [9.4, 0.199, 22.056], [2.09, 4.256, 17.957], [4.147, 5.126, 23.875], [4.446, 2.563, 15.046], [2.393, 2.722, 21.864], [0.653, 5.122, 23.879], [9.395, 7.976, 21.864], [5.902, 0.2, 22.052], [7.365, 5.211, 16.727], [10.184, 7.959, 15.166], [7.119, 7.609, 15.508], [2.407, 3.059, 19.765], [7.764, 6.743, 20.2], [0.608, 6.828, 20.242], [5.902, 9.228, 23.442], [5.896, 2.726, 21.862], [9.944, 6.894, 13.485], [7.648, 5.127, 23.879], [9.474, 2.927, 19.726], [6.161, 10.232, 14.546], [0.643, 2.68, 23.82], [9.397, 3.977, 23.454], [5.962, 8.09, 19.73], [5.901, 5.447, 22.06], [4.328, 9.38, 19.714], [7.65, 6.566, 22.35], [4.1, 6.943, 20.102], [4.272, 7.564, 16.542], [2.404, 9.224, 23.442], [0.654, 6.56, 22.347], [7.638, 0.284, 18.59], [0.49, 10.605, 16.346], [2.409, 7.972, 21.858], [7.642, 2.684, 23.822], [4.157, 7.933, 23.815], [9.401, 5.45, 22.067], [2.479, 8.276, 19.751], [4.15, 1.314, 22.342], [0.575, 5.567, 18.672], [9.356, 9.558, 17.987], [8.503, 5.593, 14.379], [0.632, 1.57, 20.172], [0.658, 7.931, 23.814], [9.398, 6.826, 18.227], [2.401, 5.444, 22.057], [9.401, 9.229, 23.447], [5.89, 5.504, 14.513], [7.68, 9.313, 20.038], [0.651, 10.371, 23.873], [5.644, 8.873, 16.11], [4.007, 0.49, 18.43], [3.899, 1.605, 20.234], [2.398, 0.196, 22.053], [0.649, 1.312, 22.347], [2.399, 3.976, 23.45], [3.508, 4.836, 15.906], [5.902, 7.975, 21.858], [4.397, 4.301, 13.969], [2.392, 9.677, 18.253], [5.907, 1.128, 18.907], [9.435, 4.413, 18.362], [7.833, 5.573, 18.489], [10.544, 2.069, 16.14], [6.396, 9.137, 17.909], [7.476, 2.93, 11.408], [6.067, 6.519, 18.439], [9.293, 9.664, 15.769], [8.465, 7.793, 12.63], [9.205, 1.029, 11.61], [1.686, 2.535, 15.628], [4.036, 5.977, 17.829], [0.989, 7.916, 12.676], [8.768, 3.22, 13.99], [9.794, 1.781, 17.976], [6.031, 1.231, 15.441], [9.584, 1.336, 14.639], [6.932, 2.712, 14.515], [4.69, 0.243, 16.53], [2.26, 1.683, 18.117], [7.296, 4.044, 19.475], [3.098, 3.138, 16.659]]}, "run_times": ["melt and quench of 2 cells with the learned potential PET-MAD, 64 runs (168 atoms): 2,137 to 4,847 s each on 4 vCPUs (AMD EPYC, Intel Xeon).", "r²SCAN relaxation, 127 runs (168 atoms): 443 to 2,405 s each on 16 vCPUs (AMD EPYC, Intel Xeon).", "HSE06 single point, 4 runs (168 atoms): 873 to 1,854 s each on 16 vCPUs (AMD EPYC, Intel Xeon)."]}